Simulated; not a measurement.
{"formula": "CsPaBr4", "space_group": "C2/m", "property": "relaxed structure and formation energy", "method": {"name": "r²SCAN+rVV10", "program": "dft", "known_error": "On compounds of Pa to Cm in our tests, with or without rVV10, it missed over 50 measured formation enthalpies by 0.07 to 0.08 eV per atom and 147 volumes by 2.2% on average. Its competing phases and elements may have used any of our builds. Put on one zero, their energies agreed within 0.13 meV per atom in nine of ten, but about one magnetic run in fifty ended in another state."}, "notes": ["A learned potential took the relaxation's first steps, and DFT finished it. No distortion of lower symmetry was looked for, except any that an order of spins or orbitals brings, so the crystal may be unstable against one.", "The values with spin–orbit coupling rest on a further run, with no atom moved and the spins started along c. All the others leave it out. With Pa to Cm we haven't tested the coupling's effect on the formation energy against measurement, and it can differ much between functionals and between programs.", "The hull is built from a list of measured and predicted phases of these elements, in the same method. Most of those were relaxed by a learned potential and then loosely by DFT, which in a few left the potential's cell as it was.", "In our tests the cohesive energies of Th to Cm missed by up to 1 eV per atom.", "A label such as Br1 counts that element's sites, in the structure's order.", "The formation energy is relative to bcc Cs, tetragonal Pa and solid Br₂.", "Our list of phases has no other structure of this formula, so none was compared.", "Few compounds of Pa have been made, so a missing competing phase is likelier than usual.", "A partly filled 5f shell has several states in r²SCAN, and a calculation can end in one that is up to 0.1 eV per atom above the lowest, with another gap and another ranking of the magnetic orders.", "The moments on protactinium are the spins alone, without the orbital moment, which opposes the spin and is usually as large or larger. The real moments on protactinium, and their order, may be quite different, or they may vanish.", "Protactinium has no stable isotope, so this crystal is radioactive.", "With spin–orbit coupling a gap in r²SCAN+rVV10 is usually too narrow, so it needn't be nearer the real one than the gap without.", "r²SCAN+rVV10 can choose the wrong magnetic order, or give one to a crystal that really has none."], "caution": "Some of these results are doubtful; see the notes after them.", "values": {"formation_energy_eV_per_atom": -1.815, "energy_above_hull_meV_per_atom": 21, "cohesive_energy_eV_per_atom": 4.08, "band_gap_eV": 0.11, "gap_is_direct": false, "least_direct_gap_eV": 0.66, "density_g_per_cm3": 5.04, "volume_Å3_per_atom": 37.55, "magnetic_order": "ferromagnetic", "kind_of_order_is_decided_in_this_method": false, "net_moment_μB_per_formula_unit": 2.0, "formation_energy_with_spin_orbit_eV_per_atom": -1.795, "band_gap_with_spin_orbit_eV": 0.0, "dimensions_of_bonding": 3, "is_polar": false, "nearest_neighbours_Å": {"Pa–Br": 2.98, "Cs–Br": 3.57}, "neighbours": {"Cs": "9 Br (7 at 3.57 to 3.74 and 2 at 4.26 Å) [1 more Br at 4.61 Å]", "Pa": "8 Br at 2.98 to 3.08 Å and 2 Pa at 3.47 and 3.49 Å [PaBr₈ square antiprism]", "Br1": "2 Pa at 2.98 Å (72° apart) and 2 Cs at 3.57 Å", "Br2": "2 Pa at 3.06 and 3.08 Å (69° apart) and 3 Cs (1 at 3.74 and 2 at 4.26 Å)", "Br3": "2 Pa at 3.04 Å (70° apart) and 2 Cs at 3.59 and 3.73 Å"}, "lowest_mixture_of_other_formulas": [{"formula": "Cs2PaBr6", "space_group": "Fm-3m", "share_of_atoms": 0.75, "formation_energy_eV_per_atom": -1.963, "structure_is_by_analogy": true}, {"formula": "PaBr3", "space_group": "Cmcm", "share_of_atoms": 0.222, "formation_energy_eV_per_atom": -1.637, "structure_is_by_analogy": true}, {"formula": "Pa", "share_of_atoms": 0.028}], "energy_above_that_mixture_meV_per_atom": 21}, "structure": {"cell": {"a": 16.148, "b": 8.292, "c": 6.96, "beta": 104.74}, "sites": [["Cs", "4i", 0.1918, 0, 0.2387], ["Pa", "4i", 0.4999, 0, 0.2506], ["Br", "4g", 0, 0.2088, 0], ["Br", "4i", 0.3382, 0, 0.9007], ["Br", "8j", 0.1119, 0.2849, 0.5665]], "relaxed_in": "r²SCAN+rVV10", "before_relaxation": {"source": "a calculated one from the Alexandria database", "space_group": "C2/m", "cell": {"a": 16.339, "b": 8.843, "c": 6.793, "beta": 103.9}, "sites": [["Cs", "4i", 0.1873, 0, 0.2469], ["Pa", "4i", 0.5, 0, 0.2498], ["Br", "4g", 0, 0.2203, 0], ["Br", "4i", 0.3416, 0, 0.9066], ["Br", "8j", 0.1108, 0.2987, 0.5645]]}}, "notes_on_the_results": {"notes": ["Through its 8 Br, Pa shares faces with 2 Pa. That count leaves out Cs.", "The magnetic order is undecided, since the lowest states are too close to rank with confidence.", "The band gap runs from the top of the valence bands at the zone-boundary point k = (0.5, 0.5, 0) in the majority spin to the bottom of the conduction bands at Γ in the other. The least direct gap within one spin lies at the zone-boundary point k = (1, 0, 0). r²SCAN puts the filled 5f levels of protactinium too high and the empty ones too low, so the real gap may be much wider than r²SCAN's, as it was by 1.5 to 2 eV in our tests of three dioxides. Here k is in the reciprocal axes of the conventional cell.", "With spin–orbit coupling it has no gap, as the valence and conduction bands, of both spins together, touch."]}, "run_times": {"relaxation_and_ground_state": ["The learned potential PET-MAD, first guess at the structure, which DFT may not use (12 atoms): 12 s on 4 vCPUs (Intel Xeon).", "r²SCAN+rVV10 single point, 2 runs (12 atoms): 18 s (48 k-points, light settings) and 48 s (24 k-points, spin-polarised) on 4 vCPUs (Intel Xeon).", "r²SCAN+rVV10 single point, 28 runs (spin-polarised): from 7 s (12 atoms, 60 k-points, light settings) to 70 s (24 atoms, 36 k-points, light settings) on 16 vCPUs, summing to 11 min.", "r²SCAN+rVV10 relaxation, 14 runs: from 14 s (12 atoms, 120 k-points, 2 steps) to 4.2 min (24 atoms, 48 k-points, spin-polarised, 16 steps) on 16 vCPUs, summing to 16 min.", "r²SCAN+rVV10 single point with band energies, 3 runs (12 atoms, spin-polarised): from 14 s (32 k-points, bands at 15 k-points) to 49 s (120 k-points, bands at 43 k-points) on 16 vCPUs (Intel Xeon), summing to 97 s.", "r²SCAN+rVV10+SOC single point with band energies (12 atoms, 32 k-points, bands at 15 k-points): 76 s on 16 vCPUs (Intel Xeon).", "Together these used 8.0 vCPU-hours."]}}